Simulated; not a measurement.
{"formula": "Ca2Cu7Zn", "space_group": "P-4m2", "property": "plasma frequency and Fermi velocity", "method": {"name": "r²SCAN", "program": "The DFT code and BoltzTraP2 26.3.1", "known_error": "In our tests on 28 metals, its plasma frequencies missed the measured ones by 13% in the median and were mostly too high, most of all in the magnets Fe and FeSn, at 1.7 and 2.6 times the measured."}, "notes": ["BoltzTraP2 interpolated the bands from 765 irreducible k-points. The sums over the Fermi surface are at 300 K, without spin–orbit coupling. The plasma frequency is Drude's, unscreened. All electrons are taken to have one mean free path λ, which isn't calculated. Correlations that make electrons heavier are left out."], "structure": {"cell": {"a": 4.021, "c": 10.118}, "sites": [["Ca", "2g", 0, 0.5, 0.2438], ["Cu", "1a", 0, 0, 0], ["Cu", "1b", 0.5, 0.5, 0], ["Cu", "1c", 0.5, 0.5, 0.5], ["Cu", "2g", 0, 0.5, 0.6355], ["Cu", "2g", 0, 0.5, 0.869], ["Zn", "1d", 0, 0, 0.5]], "relaxed_in": "r²SCAN", "starting_structure": "a calculated one from the Alexandria database"}, "values": {"plasma_frequency_eV": 5.44, "rms_fermi_velocity_1e5_m_per_s": 7.02, "resistivity_times_mean_free_path_1e-16_ohm_m2": 12.3, "lowest_plasma_frequency_eV": 4.49, "highest_plasma_frequency_eV": 5.86, "resistivity_times_mean_free_path_along_best_axis_1e-16_ohm_m2": 10.9, "resistivity_times_mean_free_path_along_worst_axis_1e-16_ohm_m2": 16.7}, "ground_state": {"method": "r²SCAN", "program": "dft", "energy_above_hull_meV_per_atom": 102, "magnetic_order": "none"}, "notes_on_the_results": {"notes": ["The plasma frequency is 5.86 eV in the ab plane and 4.49 along c, with a root mean square of 5.44. On their own k-mesh, these sums have 0.38 states per eV and atom at the Fermi level.", "The resistivity times λ is 10.9 × 10⁻¹⁶ Ω m² in the ab plane and 16.7 along c, with a harmonic mean of 12.3."]}, "run_times": {"this_property": ["r²SCAN single point with band energies (10 atoms, 256 k-points, bands at 56 k-points): 18 s on 4 vCPUs (AMD EPYC).", "r²SCAN single point with band energies, 6 runs (10 atoms, 256 k-points): from 10 s (bands at 135 k-points) to 57 s (bands at 765 k-points) on 16 vCPUs, summing to 3.1 min.", "BoltzTraP2, band interpolation and Boltzmann transport, 4 runs (10 atoms): from 24 s (8 bands, 56 irreducible k-points) to 44 s (9 bands, 765 irreducible k-points) on 4 vCPUs (AMD EPYC), summing to 2.2 min.", "Together these used 60 vCPU-minutes."]}}